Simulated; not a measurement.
{"formula": "NaCeCdCl6", "space_group": "P-31c", "property": "magnetic ground state among collinear orders", "method": {"name": "r²SCAN+U (U = 1 eV on Ce)", "program": "dft", "known_error": "On oxides and halides of Ce and uranium we have tested it on only two measured magnets, which are too few to give its error."}, "notes": ["The moments are spins alone, and a site's is that within a sphere whose radius is about 0.4 of its atom's shortest bond.", "This is the lowest state found from seven collinear starts.", "In our tests on UO₂, CeO₂ and CeF₃, the gap in r²SCAN+U was about 1 to 3 eV too narrow (against the measured gaps in Chen and Kaltsoyannis, J. Phys. Chem. C 126, 11426, 2022; Lukens et al., Chemical Science, 2023; and Itoh et al., Journal of Luminescence, 2009)."], "caution": "Some of these results are doubtful; see the notes after them.", "structure": {"cell": {"a": 6.894, "c": 12.32}, "sites": [["Na", "2b", 0, 0, 0], ["Ce", "2c", "1/3", "2/3", 0.25], ["Cd", "2d", "2/3", "1/3", 0.25], ["Cl", "12i", 0.015, 0.3537, 0.6279]], "relaxed_in": "r²SCAN+U (U = 1 eV on Ce)", "starting_structure": "a calculated one from the Alexandria database"}, "values": {"magnetic_order": "ferromagnetic", "kind_of_order_is_decided_in_this_method": false, "net_moment_μB_per_formula_unit": 1.0, "magnetisation_T": 0.046, "site_moments_μB": {"Ce": 0.99}}, "ground_state": {"method": "r²SCAN+U", "program": "dft", "energy_above_hull_meV_per_atom": 43}, "notes_on_the_results": {"notes": ["The lowest orders that were compared lie within 1 meV per magnetic atom of each other, so in this method the crystal would order only below about 10 K, if at all, unless other pairs of spins couple more strongly.", "The magnetic order is undecided, since the lowest states are too close to rank with confidence. One of them has opposed spins and no net moment, and the values are for another.", "The electrons with a U may settle in several states, and this is the lowest that a search found in this cell. The moment on Ce is the spin alone, without the orbital moment, which opposes the spin and is usually larger. A run that starts from free atoms' orbitals, with high parallel spins, ends instead in another insulating state. That lies 25 meV per atom above the lowest state that a search of the orbitals finds, with both on a starting guess that a learned potential had relaxed and DFT hadn't."]}}